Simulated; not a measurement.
{"formula": "Fe(BF4)F", "space_group": "C2/c", "property": "phonon spectrum", "method": {"name": "harmonic phonons by finite displacements in r²SCAN+U", "program": "Our DFT code for the forces and phonopy 4.13 for the interpolation, with our own scripts for the force constants and sums", "known_error": "In our tests of r²SCAN, 11 of 136 crystals with a measured structure had an imaginary mode, and in 7 crystals whose lowest mode was at 20i to 73i cm⁻¹, VASP's lay within 9 cm⁻¹ of it."}, "notes": ["The LO–TO splitting is from Born charges and ε∞ found by perturbation theory in our DFT code with PBEsol+U, on the crystal as relaxed in PBEsol+U, with a U of 3.5 eV on Fe, so the longitudinal modes and the highest frequency are less sure than the rest.", "The optical frequencies at Γ are without the shift of the longitudinal modes.", "The zone's boundary is listed only where a wave doubles the cell.", "A negative frequency is an imaginary one.", "Wavevectors q are in the reciprocal axes of the conventional cell. After ≡ comes the shortest equivalent one.", "The remaining notes are on the crystal's structure and ground state.", "In our tests on five chlorides and bromides, the gap in r²SCAN with a U was up to 1.5 eV too narrow. We have tested no fluoride, whose gap may be several eV too narrow.", "r²SCAN+U can choose the wrong magnetic order, or give one to a crystal that really has none."], "caution": "Some of these results are doubtful; see the notes after them.", "values": {"has_imaginary_modes": null, "highest_frequency_cm-1": 1147, "optical_frequencies_at_gamma_cm-1": [-12, 62, 64, 69, 97, 102, 120, 153, 157, 164, 169, 169, 169, 181, 203, 222, 226, 243, 340, 344, 377, 380, 415, 500, 517, 523, 524, 525, 534, 557, 558, 784, 787, 1028, 1029, 1030, 1043, 1044, 1098], "highest_longitudinal_frequency_at_gamma_cm-1": 1146, "frequencies_at_zone_boundary_cm-1": {"q = (1/2, 1/2, 1/2)": [16, 45, 51, 71, 73, 81, 90, 106, 114, 122, 142, 142, 157, 158, 168, 173, 207, 209, 224, 224, 315, 317, 340, 341, 381, 388, 514, 520, 523, 526, 531, 535, 563, 578, 784, 786, 1028, 1033, 1036, 1043, 1084, 1132], "q = (1/2, 1/2, 0)": [36, 42, 43, 62, 77, 80, 86, 99, 102, 112, 136, 146, 160, 168, 172, 182, 183, 200, 219, 245, 262, 340, 341, 382, 385, 411, 506, 518, 523, 525, 527, 539, 556, 556, 784, 786, 1028, 1037, 1046, 1051, 1062, 1147], "q = (1, 0, 0) ≡ (0, 1, 0)": [37, 55, 56, 77, 80, 81, 84, 106, 109, 115, 137, 146, 160, 160, 173, 175, 181, 200, 226, 242, 245, 340, 340, 384, 393, 415, 502, 523, 525, 526, 526, 534, 550, 558, 783, 784, 1027, 1036, 1051, 1061, 1077, 1118], "q = (0, 0, 1/2)": [40, 40, 48, 48, 68, 68, 80, 80, 126, 126, 143, 143, 156, 156, 171, 171, 208, 208, 228, 228, 314, 314, 342, 342, 383, 383, 521, 521, 524, 524, 531, 531, 578, 578, 786, 786, 1027, 1027, 1044, 1044, 1112, 1112], "q = (1, 0, 1/2)": [57, 57, 62, 62, 86, 86, 108, 108, 110, 110, 145, 145, 155, 155, 168, 168, 208, 208, 217, 217, 321, 321, 340, 340, 386, 386, 519, 519, 522, 522, 535, 535, 562, 562, 784, 784, 1030, 1030, 1059, 1059, 1095, 1095]}, "dispersion_cm-1": {"(ζ, 0, 0)": {"ζ = 0": [-12, 0, 0, 0, 63, 64, 69, 97, 102, 121, 153, 157, 164, 169, 169, 179, 181, 206, 226, 243, 281, 340, 343, 377, 380, 415, 500, 517, 523, 524, 525, 536, 557, 559, 784, 787, 1028, 1030, 1030, 1044, 1098, 1146], "ζ = 1/2*": [39, 43, 48, 63, 73, 77, 84, 84, 111, 112, 142, 144, 154, 160, 174, 177, 207, 216, 227, 229, 247, 340, 340, 382, 386, 410, 506, 517, 520, 528, 528, 537, 556, 556, 784, 784, 1028, 1030, 1055, 1062, 1072, 1128], "ζ = 1": [37, 55, 56, 77, 80, 81, 84, 106, 109, 115, 137, 146, 160, 160, 173, 175, 181, 200, 226, 242, 245, 340, 340, 384, 393, 415, 502, 523, 525, 526, 526, 534, 550, 558, 783, 784, 1027, 1036, 1051, 1061, 1077, 1118]}, "(0, ζ, 0)": {"ζ = 0": [-12, 0, 0, 0, 62, 64, 69, 97, 102, 120, 153, 157, 164, 169, 169, 169, 199, 203, 222, 243, 265, 340, 344, 377, 394, 417, 500, 517, 523, 524, 525, 534, 557, 559, 785, 787, 1028, 1029, 1030, 1043, 1098, 1142], "ζ = 1/3*": [-33, 27, 32, 38, 61, 72, 78, 98, 105, 118, 152, 155, 162, 162, 167, 176, 196, 207, 221, 244, 258, 340, 343, 379, 393, 416, 500, 519, 523, 525, 525, 537, 552, 559, 784, 788, 1022, 1033, 1034, 1056, 1086, 1138], "ζ = 1/2*": [-26, 36, 48, 50, 62, 78, 83, 94, 110, 116, 150, 153, 159, 160, 166, 179, 192, 207, 222, 244, 252, 340, 342, 380, 393, 416, 500, 520, 524, 525, 525, 538, 548, 559, 783, 787, 1022, 1038, 1038, 1062, 1077, 1133], "ζ = 1": [37, 55, 56, 77, 80, 81, 84, 106, 109, 115, 137, 146, 160, 160, 173, 175, 181, 200, 226, 242, 245, 340, 340, 384, 393, 415, 502, 523, 525, 526, 526, 534, 550, 558, 783, 784, 1027, 1036, 1051, 1061, 1077, 1118]}, "(0, 0, ζ)": {"ζ = 0": [-12, 0, 0, 0, 62, 64, 69, 97, 106, 125, 153, 157, 164, 169, 169, 174, 181, 216, 226, 232, 243, 340, 343, 377, 380, 415, 500, 517, 523, 524, 525, 535, 559, 604, 784, 787, 1028, 1030, 1041, 1044, 1098, 1122], "ζ = 1/4*": [22, 25, 33, 51, 67, 68, 72, 81, 115, 128, 143, 157, 157, 161, 168, 176, 193, 214, 227, 231, 263, 340, 343, 367, 378, 394, 515, 519, 523, 524, 524, 534, 563, 596, 785, 787, 1028, 1028, 1043, 1044, 1103, 1120], "ζ = 1/2": [40, 40, 48, 48, 68, 68, 80, 80, 126, 126, 143, 143, 156, 156, 171, 171, 208, 208, 228, 228, 314, 314, 342, 342, 383, 383, 521, 521, 524, 524, 531, 531, 578, 578, 786, 786, 1027, 1027, 1044, 1044, 1112, 1112]}}, "density_of_states": {"bin_width_cm-1": 100, "percent_of_modes": [18, 22, 10, 11, 1, 19, 0, 5, 0, 0, 12, 2], "percent_imaginary": 0.1}, "mean_frequency_cm-1": null, "zero_point_energy_meV_per_atom": null, "vibrational_entropy_J_per_K_mol_atoms": null, "isochoric_heat_capacity_J_per_K_mol_atoms": null}, "structure": {"cell": {"a": 6.954, "b": 8.123, "c": 7.227, "beta": 116.09}, "sites": [["Fe", "4a", 0, 0, 0], ["B", "4e", 0, 0.3404, 0.25], ["F", "4e", 0, 0.9189, 0.25], ["F", "8f", 0.0868, 0.2407, 0.147], ["F", "8f", 0.1614, 0.4396, 0.3931]], "relaxed_in": "r²SCAN+U (U = 2.5 eV on Fe)", "starting_structure": "a calculated one from the Alexandria database"}, "ground_state": {"method": "r²SCAN+U", "program": "our DFT code", "energy_above_hull_meV_per_atom": 5, "magnetic_order": "antiferromagnetic"}, "notes_on_the_results": {"notes": ["The force constants are from frozen waves at 6 distinct wavevectors, on a superlattice that is at least 10 Å across. One more wave was calculated, where the interpolation was imaginary.", "It isn't settled whether any mode is imaginary. The lowest calculated mode is 12i cm⁻¹ at Γ. That mode's stiffness is within the calculation's noise of zero. It has 97% of its kinetic energy on F. F moves furthest.", "The sums over the modes don't count as values, since they need every mode to be real, which is in doubt. With every imaginary mode, which is 0.1% of all, taken as a real one of the same size, the sums over the zone give a mean frequency of 402 cm⁻¹, a zero-point energy of 74.7 meV per atom, and at 298 K an entropy of 23.3 and a heat capacity of 18.0 J/(K·mol of atoms). The lowest gap in the spectrum runs from 417 to 500 cm⁻¹.", "The forces are those of its calculated antiferromagnetic order at 0 K.", "The dispersion's lines are in the reciprocal axes of the conventional cell, and run from Γ up to the wave that doubles the primitive cell. A point with * is interpolated, which is least sure for the lowest branches, and can make a real mode imaginary. At ζ = 0 the longitudinal modes have their shift for that direction. A mode with * that lies below the lowest calculated one may be the interpolation's own error. Here the interpolation may well make the lowest modes too soft.", "The remaining notes are on the crystal's structure and ground state.", "The crystal lies 5 meV per atom above another structure of this formula, one from our own calculations in space group P4/n."]}, "run_times": {"this_property": ["Our DFT code, r²SCAN+U single point, 120 runs (spin-polarised): from 8 s (14 atoms, 64 k-points) to 92 s (70 atoms, 15 k-points) on 16 vCPUs (AMD EPYC), summing to 53 min.", "Our DFT code, PBEsol+U single point, 4 runs (14 atoms, spin-polarised): from 7 s (30 k-points, light settings) to 13 s (63 k-points) on 4 vCPUs (AMD EPYC), summing to 40 s.", "Our DFT code, PBEsol+U single point (14 atoms, 243 k-points, spin-polarised): 18 s on 16 vCPUs (AMD EPYC).", "Our DFT code, PBEsol+U search for the lowest filling of the orbitals, 2 runs (14 atoms, 18 k-points, spin-polarised, light settings): 6 to 8 s each on 4 vCPUs (AMD EPYC).", "Our DFT code, PBEsol+U relaxation (14 atoms, 63 k-points, spin-polarised, 7 steps): 13 s on 16 vCPUs (AMD EPYC).", "Our DFT code, PBEsol+U single point with band energies, 2 runs (14 atoms, 243 k-points, spin-polarised): 18 s (bands at 42 k-points) and 22 s (bands at 151 k-points) on 16 vCPUs (AMD EPYC).", "Our DFT code, PBEsol+U DFPT permittivity and Born charges with their ground state (14 atoms, 63 k-points, further k-points of its own for the field's response, spin-polarised): 34 s on 16 vCPUs (AMD EPYC).", "phonopy, phonon spectrum and thermal properties from given force constants (14 atoms): 13 s on 4 vCPUs (Intel Xeon).", "phonopy, phonon density of states from given force constants (14 atoms): 5 s on 4 vCPUs (Intel Xeon).", "phonopy, phonon dispersion from given force constants (14 atoms): 3 s on 4 vCPUs (Intel Xeon).", "Together these used 15 vCPU-hours."]}}